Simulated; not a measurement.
{"formula": "AuSO4", "space_group": "P-1", "property": "band gap", "method": {"name": "HSE06, without phonons or spin–orbit coupling, but for the values that name the coupling", "program": "dft", "known_error": "In our one test on a compound with trivalent Cu, Ag or Au, the mixed-valent AgO, HSE06's gap was a few tenths of an eV narrower than the measured one, though it often overstates other metals' gaps between d levels."}, "notes": ["The change that spin–orbit coupling makes to the gap is from HSE06 made self-consistent with it.", "Coordinates of k are in the reciprocal axes of the conventional cell."], "caution": "The crystal's structure or ground state is in some doubt; see the notes after the results.", "structure": {"cell": {"a": 4.756, "b": 4.938, "c": 8.266, "alpha": 72.98, "beta": 73.05, "gamma": 68.97}, "sites": [["Au", "1a", 0, 0, 0], ["Au", "1h", 0.5, 0.5, 0.5], ["S", "2i", 0.1636, 0.4146, 0.2627], ["O", "2i", 0.1271, 0.736, 0.2266], ["O", "2i", 0.1486, 0.6412, 0.6918], ["O", "2i", 0.2821, 0.2832, 0.431], ["O", "2i", 0.3495, 0.2614, 0.1277]], "relaxed_in": "r²SCAN+rVV10", "starting_structure": "a calculated one from the Alexandria database"}, "values": {"band_gap_eV": 1.2, "gap_type": "direct", "valence_top_at": "zone-boundary point k = (0.5, 0, 0)", "conduction_bottom_at": "zone-boundary point k = (0.5, 0, 0)", "least_direct_gap_eV": 1.2, "band_gap_with_spin_orbit_eV": 1.09, "least_direct_gap_with_spin_orbit_eV": 1.09}, "ground_state": {"method": "r²SCAN+rVV10", "program": "dft", "energy_above_hull_meV_per_atom": 61, "band_gap_eV": 0.48, "band_gap_with_spin_orbit_eV": 0.41, "magnetic_order": "none"}, "notes_on_the_results": {"notes": ["The valence bands are as high at the zone-boundary point k = (0.5, 0, 0.5), to within 0.01 eV.", "In hindsight, the test on AgO probably shows no error of HSE06's.", "The remaining notes are on the crystal's structure and ground state.", "The crystal lies 61 meV per atom above another structure of this formula, a measured one (COD 1510264) in space group Pbca."]}, "run_times": {"this_property": ["HSE06 single point with band energies, 2 runs (12 atoms): 14 s (24 k-points, bands at 2 k-points) and 25 s (90 k-points, bands at 9 k-points) on 16 vCPUs (AMD EPYC).", "HSE06+SOC single point with band energies (12 atoms, 24 k-points, bands at 2 k-points): 76 s on 16 vCPUs (AMD EPYC).", "Together these used 31 vCPU-minutes."]}}